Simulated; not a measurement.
{"formula": "CdF4", "space_group": "C2/m", "property": "effective masses", "method": {"name": "r²SCAN+rVV10 without spin–orbit coupling or phonons, as the bare bands' conductivity masses, averaged over each edge's carriers at 300 K", "program": "The DFT code and BoltzTraP2 26.3.1", "known_error": "We have no test on bands as narrow as its holes', whose masses depend strongly on the functional, and whose real carriers often hop as small polarons, while in our tests the electrons' masses of 12 semiconductors were 8% off HSE06's."}, "notes": ["The layers lie in the ab plane.", "A carrier's mass is the harmonic mean over directions.", "The distance to the next band is the least at one k-point, among the states within 0.1 eV of the edge.", "Values are capped at 50 mₑ. A heavier mass is only rough, and the interpolation's noise can make it far too light.", "Coordinates of k are in the reciprocal axes of the conventional cell.", "The remaining notes are on the crystal's structure and ground state.", "The gap of a halide in r²SCAN+rVV10 is typically 25 to 35% too narrow, by our tests."], "structure": {"cell": {"a": 6.274, "b": 3.522, "c": 6.404, "beta": 111.97}, "sites": [["Cd", "2a", 0, 0, 0], ["F", "4i", 0.2733, 0, 0.8475], ["F", "4i", 0.4307, 0, 0.5658]], "relaxed_in": "r²SCAN+rVV10", "starting_structure": "a calculated one from the Alexandria database"}, "values": {"electron_mass_mₑ": 2.8, "electron_masses_by_direction_mₑ": {"at 12° from [10−1]": 1.2, "along b": 4.3, "at 13° from [101]": 23}, "electron_mass_within_layers_mₑ": 3.1, "electron_density_of_states_mass_mₑ": 5.2, "effective_density_of_conduction_states_at_300_K_per_cm3": 3e+20, "conduction_bottom_at": "zone-boundary point k = (0, 0, 0.5)", "distance_to_the_next_conduction_band_eV": 1.75, "hole_mass_mₑ": 5.0, "hole_masses_by_direction_mₑ": {"along b": 2.3, "at 11° from a": 6.4, "at 11° from the normal to the ab plane": "over 50"}, "hole_mass_within_layers_mₑ": 3.5, "hole_density_of_states_mass_mₑ": 9.1, "effective_density_of_valence_states_at_300_K_per_cm3": 6.9e+20, "valence_top_at": "zone-boundary point k = (1, 0, 0)", "distance_to_the_next_valence_band_eV": 0.01}, "ground_state": {"method": "r²SCAN+rVV10", "program": "dft", "energy_above_hull_meV_per_atom": 79, "magnetic_order": "none"}, "notes_on_the_results": {"notes": ["Holes, whose edge lies at the zone-boundary point k = (1, 0, 0): 2.33 mₑ along b, 6.40 at 11° from a and 57 at 11° from the normal to the ab plane, with a harmonic mean of 4.98. Within the layers the mass runs from 2.33 mₑ along b to 6.63 along a, with a harmonic mean of 3.45. Their density-of-states mass, with all bands and valleys, is 9.09 mₑ. At the edge's own wavevector, the next band lies 0.48 eV lower. Among the states within 0.1 eV of the edge, that vertical distance falls to about 0.01 eV."]}, "run_times": {"this_property": ["r²SCAN+rVV10 single point with band energies, 6 runs (5 atoms, 147 k-points): from 5 s (bands at 259 k-points) to 14 s (bands at 320 k-points) on 4 vCPUs (Intel Xeon), summing to 62 s.", "BoltzTraP2, band interpolation and Boltzmann transport (5 atoms, 3 bands, 733 irreducible k-points): 22 s on 4 vCPUs (AMD EPYC).", "Together these used 5.6 vCPU-minutes."]}}